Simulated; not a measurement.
{"formula": "ScGeSbO6", "space_group": "P4_2nm", "property": "dielectric response", "method": {"name": "r²SCAN perturbation theory, at 0 K", "program": "dft", "known_error": "In our tests against measurements, in r²SCAN, electronic permittivities under 5, in transition metals' compounds, were typically 10% off (4 crystals), and static ones under 20 were 4% off (85, mostly measured at room temperature)."}, "notes": ["The indices and the reflectance, at normal incidence, hold well below the gap and above the vibrations, and the polarisability is by Clausius and Mossotti's relation. A single permittivity is a mean over directions, and the single index and the reflectance follow from the mean electronic permittivity. The principal indices are listed lowest first, and the birefringence is their spread.", "Tensors have x along a and y in the plane of a and b, and a Born tensor is that of the atom at its site's listed position, with a row for each direction of the field. An element's sites are numbered in the structure's order.", "The listed frequencies are harmonic, at Γ and transverse, with each degenerate set given once. Stability away from Γ wasn't calculated.", "The static permittivity is for a cell that keeps its shape, so it leaves out any part from a piezoelectric strain.", "The values leave out spin–orbit coupling.", "The remaining notes are on the crystal's structure and ground state.", "The gap in r²SCAN is typically 20 to 30% too narrow, by our tests."], "values": {"static_permittivity": 14.1, "electronic_permittivity": 4.2, "ionic_permittivity": 9.87, "refractive_index": 2.05, "principal_refractive_indices": [2.013, 2.013, 2.121], "birefringence": 0.107, "reflectance_below_the_gap": 0.118, "electronic_polarisability_Å3_per_formula_unit": 12.1, "static_permittivity_tensor": [[14.9, 0, 0], [0, 14.9, 0], [0, 0, 12.4]], "electronic_permittivity_tensor": [[4.05, 0, 0], [0, 4.05, 0], [0, 0, 4.5]], "born_charges_e": [{"site": "Sc", "mean": 4.07, "tensor": [[3.86, -0.39, 0], [-0.39, 3.86, 0], [0, 0, 4.48]]}, {"site": "Ge", "mean": 4.41, "tensor": [[4.32, -0.55, 0], [-0.55, 4.32, 0], [0, 0, 4.59]]}, {"site": "Sb", "mean": 4.95, "tensor": [[4.86, -0.55, 0], [-0.55, 4.86, 0], [0, 0, 5.12]]}, {"site": "O1", "mean": -2.21, "tensor": [[-2.12, -0.75, 0], [-0.75, -2.12, 0], [-0.02, -0.02, -2.39]]}, {"site": "O2", "mean": -2.28, "tensor": [[-2.24, -0.89, 0.07], [-0.89, -2.24, 0.07], [-0.07, -0.07, -2.35]]}, {"site": "O3", "mean": -2.22, "tensor": [[-2.16, -0.85, -0.04], [-0.85, -2.16, -0.04], [0.05, 0.05, -2.35]]}], "infrared_active_frequencies_cm-1": [124, 149, 243, 262, 279, 300, 310, 335, 356, 360, 442, 456, 502, 531, 564, 571, 582, 594, 602, 621, 738, 783], "permittivity_that_each_adds": [0.11, 0.14, 1.01, 0.04, 3.42, 0.4, 0.32, 0.07, 0.34, 0.02, 2.53, 0.02, 0.0, 0.27, 0.01, 0.04, 0.0, 0.05, 1.07, 0.0, 0.0, 0.0], "other_optical_frequencies_cm-1": [130, 181, 206, 253, 276, 327, 330, 411, 429, 538, 572, 663, 696, 738, 799], "highest_polar_longitudinal_frequency_cm-1": 785}, "structure": {"cell": {"a": 4.631, "c": 9.16}, "sites": [["Sc", "2a", 0, 0, 0], ["Ge", "2a", 0, 0, 0.332], ["Sb", "2a", 0, 0, 0.6668], ["O", "4c", 0.184, 0.184, 0.4934], ["O", "4c", 0.1955, 0.1955, 0.1784], ["O", "4c", 0.2069, 0.2069, 0.8257]], "relaxed_in": "r²SCAN", "starting_structure": "a calculated one from the Alexandria database"}, "ground_state": {"method": "r²SCAN", "program": "dft", "energy_above_hull_meV_per_atom": 48, "magnetic_order": "none"}, "notes_on_the_results": {"notes": ["Of the 9.87 that the ions add to the mean permittivity, 3.42 comes from the vibration at 279 cm⁻¹ (kinetic energy 65% O and 33% Ge), 2.53 from that at 442 cm⁻¹ (71% O and 13% Sb) and 1.07 from that at 602 cm⁻¹ (92% O). The lowest vibration that adds 0.1 or more is at 124 cm⁻¹ (64% Sb and 20% Sc), and adds 0.11. The polar vibrations' mean frequency, weighted by what each adds and taken over inverse squares, is 309 cm⁻¹.", "The lowest optical vibration's kinetic energy is 64% Sb and 20% Sc, and the highest one's 100% O.", "The remaining notes are on the crystal's structure and ground state.", "The crystal lies 48 meV per atom above another structure of this formula, one from our own calculations in space group P321."]}, "run_times": {"this_property": ["r²SCAN DFPT Γ-point phonons, permittivity and Born charges with their ground state (18 atoms, 64 k-points, further k-points of its own for the field's response): 41 s on 16 vCPUs (AMD EPYC)."]}}